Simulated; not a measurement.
{"formula": "C8H24Cl4N2Pb", "space_group": "Cmc2_1", "property": "surface energy and band edges", "of": {"face": "(1 1 0)", "termination": "half a plane of H, with H (out of 3 H) at 0.16 Å, H (out of H2Cl) at 0.38 Å, C at 0.75 Å, C (out of CCl) at 1.06 Å, half a plane of H at 1.39 Å, H at 1.56 Å, half a plane of H at 1.65 Å, half a plane of H at 1.85 Å, C at 2.15 Å, Cl (out of CCl) at 2.28 Å, C at 2.43 Å, H at 2.71 Å, HCl (out of H2Cl) at 2.95 Å, 2 H (out of 3 H) at 3.09 Å, half a plane of H at 3.34 Å and Pb at 3.46 Å beneath it as cut"}, "method": {"name": "r²SCAN+rVV10 on a slab, with HSE06 for the band edges that are marked so", "program": "dft", "known_error": "In our tests on ten faces, ionisation energies were on average 0.4 eV off in HSE06 and 0.8 in r²SCAN, and up to 1.1 and 1.7 too low (MgO), and seven faces' affinities 0.3 and 0.4 eV off on average, and up to 0.9 and 1.2; the surface energy is untested."}, "notes": ["The band edges are the crystal's own, and leave out the face's states in the gap.", "Layers, chains or molecules can stay where the learned potential left them, with forces under the limit, so the outer atoms' moves are unsure.", "The cut isn't flat, but goes round some atoms.", "The cut breaks 1.8 Pb–Cl (2.86 Å) bonds per nm², for the two new faces together.", "The slab is bare and stoichiometric. A learned potential (PET-OMat) chose its cut and starting positions, from which r²SCAN+rVV10 relaxed it, with its middle held. A reconstruction may have been missed.", "The remaining notes are on the crystal's structure and ground state.", "Without spin–orbit coupling, the gap in r²SCAN+rVV10 of a halide of Tl or Pb is typically about 10% too narrow.", "With spin–orbit coupling a gap in r²SCAN+rVV10 is usually too narrow, so it needn't be nearer the real one than the gap without."], "caution": "Some of these results are doubtful; see the notes after them.", "structure": {"cell": {"a": 27.25, "b": 7.938, "c": 7.722}, "sites": [["N", "8b", 0.0874, 0.1628, -0.0041], ["H", "8b", 0.0503, 0.1766, 0.0081], ["H", "8b", 0.0959, 0.1826, 0.8664], ["H", "8b", 0.0959, 0.0393, 0.0276], ["H", "8b", 0.1021, 0.259, 0.2428], ["H", "8b", 0.1011, 0.4108, 0.0745], ["H", "8b", 0.1789, 0.1349, 0.1116], ["H", "8b", 0.1786, 0.2958, 0.9549], ["H", "8b", 0.1867, 0.3482, 0.3462], ["H", "8b", 0.1844, 0.511, 0.1923], ["H", "8b", 0.228, 0.0553, 0.7779], ["H", "8b", 0.2378, 0.0958, 0.5557], ["H", "8b", 0.236, 0.2636, 0.7045], ["Pb", "4a", 0, 0.2629, 0.567], ["C", "8b", 0.1135, 0.2848, 0.1099], ["C", "8b", 0.1684, 0.2664, 0.0888], ["C", "8b", 0.1965, 0.3808, 0.2127], ["C", "8b", 0.2516, 0.3662, 0.1867], ["Cl", "4a", 0, 0.0475, 0.2637], ["Cl", "4a", 0, 0.4169, 0.8975], ["Cl", "8b", 0.1058, 0.2255, 0.5939]], "relaxed_in": "r²SCAN+rVV10", "starting_structure": "a measured one from the Crystallography Open Database", "slab": {"atoms": 234, "thickness_A": 22.9, "surface_cell": {"a": 7.72, "b": 14.19, "gamma": 90.0}}}, "values": {"surface_energy_J_per_m2": 0.15, "ionisation_energy_eV": 5.81, "electron_affinity_eV": 2.24, "ionisation_energy_hse06_eV": 6.1, "electron_affinity_hse06_eV": 2.07, "gap_at_face_eV": 3.43, "empty_surface_states_below_conduction_bottom_eV": 0.14, "tensile_surface_stress_averaged_over_directions_N_per_m": 0.0, "outer_atoms_move_out_from_slab_middle_A": {"H": -0.33}}, "ground_state": {"method": "r²SCAN+rVV10", "program": "dft", "energy_above_hull_meV_per_atom": 46, "magnetic_order": "none"}, "notes_on_the_results": {"notes": ["Relaxing moves H atoms by up to 1.6 Å, so the values are of a face that has rearranged, and may no longer end as it was cut.", "The values leave out spin–orbit coupling, which takes the crystal's gap from 3.57 to 2.59 eV, and can move both band edges."]}, "run_times": {"this_property": ["The learned potential PET-OMat, first guess at the structure, which DFT may not use (78 atoms): 22 s on 4 vCPUs (Intel Xeon).", "The learned potential PET-OMat, screening and relaxations of candidate slabs, 8 runs: from 8 s (at most 128 atoms) to 28 min (at most 200 atoms, 5 faces) on 16 vCPUs, summing to 67 min.", "r²SCAN+rVV10 relaxation in a fixed cell, 4 runs (cell with vacuum): from 58 s (156 atoms, 9 k-points, 7 steps) to 3.6 min (234 atoms, 6 k-points, 13 steps) on 16 vCPUs, summing to 7.6 min.", "r²SCAN+rVV10 single point, 15 runs: from 8 s (78 atoms, 4 k-points, cell with vacuum) to 7.1 min (234 atoms, 28 k-points, cell with vacuum) on 16 vCPUs, summing to 19 min.", "r²SCAN+rVV10 single point with band energies, 4 runs: from 12 s (78 atoms, 9 k-points, bands at 1 k-point) to 4.5 min (234 atoms, 6 k-points, bands at 14 k-points, cell with vacuum) on 16 vCPUs, summing to 6.0 min.", "HSE06 single point with band energies (78 atoms, 9 k-points, bands at 3 k-points): 60 s on 32 vCPUs (Intel Xeon).", "HSE06 single point, 2 runs (cell with vacuum): 39 s (78 atoms, 4 k-points) and 84 s (156 atoms, 2 k-points) on 16 vCPUs (AMD EPYC).", "Together these used 28 vCPU-hours.", "These runs were for 5 cuts of its faces together."]}}